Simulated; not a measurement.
{"formula": "CoP", "space_group": "Pnma", "property": "surface energy and work function", "of": {"face": "(1 0 1)", "termination": "P, with P at 0.60 Å and 2 Co at 0.70 Å beneath it as cut"}, "method": {"name": "r²SCAN on a slab", "program": "dft", "known_error": "In our r²SCAN tests on four faces of Fe and Ni, work functions were 0.25 to 1.0 eV too low, and Fe's mean surface energy matched measurement; other magnets' are untested."}, "notes": ["The slab was started in the crystal's magnetic order, and no other was tried at the face.", "The surface stress is rough: in our test on one face of a metal, it went from 0.8 to 1.9 N/m with the mesh and the thickness.", "The moments are sizes, for each element's outermost atoms, however deep those lie. Each is within a sphere whose radius is about 0.4 of its atom's shortest bond, so a change in that bond at the face changes the value by that alone.", "The cut breaks 24.6 Co–P (2.24 to 2.32 Å) and 8.2 Co–Co (2.56 Å) bonds per nm², for the two new faces together.", "The slab is bare and stoichiometric. A learned potential (PET-OMat) chose its cut and starting positions, from which r²SCAN relaxed it. A reconstruction may have been missed, and no other thickness was tried."], "caution": "The crystal's structure or ground state is in some doubt; see the notes after the results.", "structure": {"cell": {"a": 5.004, "b": 3.259, "c": 5.546}, "sites": [["Co", "4c", -0.0015, 0.25, 0.2014], ["P", "4c", 0.1923, 0.25, 0.581]], "relaxed_in": "r²SCAN", "starting_structure": "a measured one from the Crystallography Open Database", "slab": {"atoms": 24, "thickness_A": 11.1, "surface_cell": {"a": 3.26, "b": 7.47, "gamma": 90.0}}}, "values": {"surface_energy_J_per_m2": 1.36, "work_function_eV": 5.4, "tensile_surface_stress_averaged_over_directions_N_per_m": 4.6, "outer_atoms_move_out_from_slab_middle_A": {"P": -0.07}, "moment_within_spheres_of_topmost_atoms_μB": {"Co": {"least": 0.24, "greatest": 0.65}}, "their_moment_within_spheres_in_the_crystal_μB": {"Co": 0.31}}, "ground_state": {"method": "r²SCAN", "program": "dft", "energy_above_hull_meV_per_atom": 0, "magnetic_order": "ferromagnetic"}, "notes_on_the_results": {"notes": ["The remaining notes are on the crystal's structure and ground state.", "Learned potentials relaxed some other structures of this formula and put them higher, and DFT didn't calculate them, so one may still be lower.", "DFT often gives a metal weak moments that the real one lacks, so this one's may not be real."]}, "run_times": {"this_property": ["The learned potential PET-OMat, first guess at the structure, which DFT may not use (8 atoms): 12 s on 4 vCPUs (Intel Xeon).", "The learned potential PET-OMat, screening and relaxations of candidate slabs, 3 runs (at most 96 atoms): from 49 s (1 face) to 3.2 min (13 faces) on 16 vCPUs (AMD EPYC), summing to 5.2 min.", "r²SCAN relaxation in a fixed cell, 5 runs (spin-polarised, cell with vacuum): from 25 s (24 atoms, 60 k-points, 5 steps) to 5.5 min (32 atoms, 48 k-points, 7 steps) on 16 vCPUs, summing to 11 min.", "r²SCAN single point, 6 runs: from 17 s (16 atoms, 1,188 k-points, spin-polarised) to 51 s (8 atoms, 2,376 k-points, spin-polarised) on 16 vCPUs, summing to 3.4 min.", "r²SCAN single point (16 atoms, 1,188 k-points): 47 s on 4 vCPUs (Intel Xeon 6975P-C).", "Together these used 5.2 vCPU-hours.", "These runs were for 3 cuts of its faces together."]}}